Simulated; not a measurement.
{"formula": "C6H13N3O11P2Zn2", "space_group": "P-1", "property": "orbital make-up of the electronic states", "method": {"name": "r²SCAN+rVV10, with Löwdin's projections of the states", "program": "our DFT code", "known_error": "In our tests on 61 crystals, our DFT code and VASP agreed within 0.05 eV on a centre and 1 point on a share nine times in ten, but another choice of orbitals often changes a share by 10 to 60% of itself, and typically moves a centre by 0.1 eV, or by 0.3 for an early metal's d and 0.7 for a metal's p."}, "notes": ["Our DFT code projects the states on free atoms' orbitals, made orthogonal by Löwdin's method, and our own script averages over energy, so counts and shares are approximate.", "A shell's centre is the mean energy of the middle 80% of its filled states, over all its element's atoms, and its marks are the means around their 10% and 90% points. Its count includes its share of the bonds, so a formally empty shell has one too.", "In our tests against measurement (in arXiv:1505.05245 and arXiv:2007.11150), r²SCAN put the d states of Zn and Cd 1.6 to 3.2 eV too high.", "Energies are from the valence-band top, and states are counted down to −12 eV, or −17 for Zn 3d. A shell may have gaps between its marks, so its centre is a mean and needn't be a level. Weight in a distant band can pull a mark far out, and the centre too.", "The shares of the highest filled and the lowest empty state are means over any states that are degenerate with them. Those within 0.3 eV can differ, since a flatter band nearby can outweigh that state.", "The rest of the states lies in shells that aren't named, such as most elements' outer s, or in no orbital, as between the atoms. Most metals' empty p shells aren't projected on, so their neighbours' counts and shares take in part of that weight.", "The remaining notes are on the crystal's structure and ground state.", "The gap in r²SCAN+rVV10 is typically 20 to 30% too narrow, by our tests."], "caution": "Some of these results are doubtful; see the notes after them.", "values": {"filled_shells": {"N 2p": {"electrons_per_atom": 3.7, "centre_eV": -6.39, "lower_mark_eV": -10.4, "upper_mark_eV": -2.1}, "H 1s": {"electrons_per_atom": 0.5, "centre_eV": -6.55, "lower_mark_eV": -10.1, "upper_mark_eV": -3.5}, "Zn 3d": {"electrons_per_atom": 9.9, "centre_eV": -3.84, "lower_mark_eV": -5.6, "upper_mark_eV": -1.7}, "C 2p": {"electrons_per_atom": 2.6, "centre_eV": -5.18, "lower_mark_eV": -9.5, "upper_mark_eV": -0.8}, "P 3p": {"electrons_per_atom": 1.1, "centre_eV": -5.03, "lower_mark_eV": -6.9, "upper_mark_eV": -2.3}, "O 2p": {"electrons_per_atom": 5.1, "centre_eV": -2.94, "lower_mark_eV": -6.9, "upper_mark_eV": -0.5}}, "shares_within_0.3_eV_of_the_valence_band_top_percent": {"O 2p": 65, "C 2p": 26, "Zn 3d": 6, "N 2p": 1, "H 1s": 1, "the rest": 1}, "shares_within_0.3_eV_of_the_conduction_band_bottom_percent": {"C 2p": 50, "N 2p": 28, "O 2p": 6, "H 1s": 3, "the rest": 13}, "shares_of_the_highest_filled_state_percent": {"O 2p": 50, "C 2p": 40, "Zn 3d": 5, "N 2p": 2, "H 1s": 1, "the rest": 1}, "shares_of_the_lowest_empty_state_percent": {"C 2p": 47, "N 2p": 31, "H 1s": 4, "O 2p": 2, "the rest": 16}}, "structure": {"cell": {"a": 8.575, "b": 8.933, "c": 9.623, "alpha": 85.71, "beta": 84.21, "gamma": 74.31}, "sites": [["N", "2i", 0.0257, 0.4811, 0.2755], ["N", "2i", 0.1404, 0.664, 0.7024], ["N", "2i", 0.3654, 0.1255, 0.123], ["H", "2i", 0.0488, 0.7976, 0.8842], ["H", "2i", 0.0835, 0.5653, 0.2952], ["H", "2i", 0.161, 0.4924, 0.5532], ["H", "2i", 0.1878, 0.857, 0.0795], ["H", "2i", 0.1719, 0.3506, 0.9569], ["H", "2i", 0.2318, 0.7166, 0.66], ["H", "2i", 0.2091, 0.5092, 0.0326], ["H", "2i", 0.2511, 0.0824, 0.7923], ["H", "2i", 0.2839, 0.1127, 0.2062], ["H", "2i", 0.3387, 0.0811, 0.0353], ["H", "2i", 0.3842, 0.1657, 0.7511], ["H", "2i", 0.4015, 0.3319, 0.1841], ["H", "2i", 0.4799, 0.0573, 0.1482], ["Zn", "2i", 0.2423, 0.0147, 0.5059], ["Zn", "2i", 0.4146, 0.6153, 0.3047], ["C", "2i", 0.0394, 0.7064, 0.8208], ["C", "2i", 0.0663, 0.3851, 0.164], ["C", "2i", 0.0995, 0.5503, 0.6457], ["C", "2i", 0.1999, 0.39, 0.054], ["C", "2i", 0.3668, 0.2905, 0.0908], ["C", "2i", 0.4994, 0.7073, 0.0269], ["P", "2i", 0.0765, 0.8671, 0.2875], ["P", "2i", 0.4665, 0.2565, 0.459], ["O", "2i", 0.0737, 0.8874, 0.1229], ["O", "2i", 0.1001, 0.1155, 0.6595], ["O", "2i", 0.1483, 0.9905, 0.3365], ["O", "2i", 0.1791, 0.7012, 0.3237], ["O", "2i", 0.3469, 0.1001, 0.8276], ["O", "2i", 0.3528, 0.8158, 0.5924], ["O", "2i", 0.3634, 0.1531, 0.422], ["O", "2i", 0.3761, 0.8199, 0.0257], ["O", "2i", 0.4073, 0.4172, 0.3875], ["O", "2i", 0.4556, 0.2707, 0.6195], ["O", "2i", 0.4754, 0.4073, 0.8851]], "relaxed_in": "r²SCAN+rVV10", "starting_structure": "a measured one from the Crystallography Open Database"}, "ground_state": {"method": "r²SCAN+rVV10", "program": "our DFT code", "energy_above_hull_meV_per_atom": 101, "magnetic_order": "none"}, "notes_on_the_results": {"notes": ["What a shell has below the lowest energy that is counted, as in the 2s bands of N, O and F, is left out, so its count can be short. That limit may run through a band here, so the marks and centres of N 2p and H 1s may depend on it."]}, "run_times": {"this_property": ["Our DFT code, r²SCAN+rVV10 single point with density of states (74 atoms, 3×3×3 k-mesh, 294-point k-mesh for the density of states): 3.8 min on 16 vCPUs (AMD EPYC)."]}}